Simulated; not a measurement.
{"material": "Sr₀.₅Pb₀.₅ZrO₃/SrZrO₃ on Ba₀.₅Sr₀.₅HfO₃(001)", "family": "junctions of perovskite oxides", "design": {"substrate": "Ba0.5Sr0.5HfO3", "face": "001", "first": "Sr0.5Pb0.5ZrO3", "second": "SrZrO3"}, "junction": "Sr₀.₅Pb₀.₅ZrO₃/SrZrO₃ on Ba₀.₅Sr₀.₅HfO₃(001)", "structure": "perovskite", "substrate": "Ba₀.₅Sr₀.₅HfO₃", "face": "(001)", "method": {"program": "dft", "version": "0.2.0 for most permittivities and relaxations of superlattices", "settings": "PAW at 520 eV. Each layer is relaxed in r²SCAN as a strained bulk crystal. Its band edges are those of a dielectric-dependent hybrid, which is PBE0 with its share of exact exchange set once to the inverse of the layer's electronic permittivity in r²SCAN. r²SCAN adds the shifts from a finer k-mesh and from spin–orbit coupling. The potentials at the atoms of an r²SCAN superlattice line up the two layers, whose middles are held while the interfaces relax, and the barriers are the mean of its two interfaces'."}, "check_against_measurements": {"summary": "The barrier for holes was compared with five measured junctions (Schafranek et al., 2011; Treske et al., 2015; Baniecki et al., 2017; Kim et al., 2019; Hoffmann et al., 2026), which are too few for a verdict. Two of the five are photoemission values that their authors think 0.3 and 0.4 eV too small, and two more junctions were left out since laboratories disagree. Its mean error was 0.58 eV in a value, more than the measured values' mean size of 0.34 eV, and 0.43 eV in a change between two junctions, which beats predicting no change (0.73 eV) only through one of the five. Two barriers calculated as 1.1 eV were measured as 0.16 and 0.30 eV, and one calculated as −0.54 eV as 0.15 eV. HSE06, which hadn't been chosen beforehand, did better on the same five, with 0.37 eV in a value and 0.16 eV in a change. The barrier for electrons did worse than predicting no change, with a mean error of 1.2 eV on six junctions, whose values were derived from valence offsets and gaps, or from tunnelling fits that their authors call underestimates (Kim et al., 2017 and 2019; Cho et al., 2021). Alloys and the gaps are unchecked.", "properties": {"barrier for holes": {"bar": "missed, with too few cases, an error in a change of 0.43 eV, against a bar of 0.35 and 0.73 for predicting no change, and an error in a value of 0.58 eV, against a bar of 0.17", "least_change_taken_as_resolved": "0.75 eV"}}, "failed": {"barrier for electrons": "an error in a change of 0.83 eV, against a bar of 0.13 and 0.27 for predicting no change"}}, "warnings": "An alloy is one small ordered cell, the interfaces are undoped, and the atoms don't vibrate. Whether a layer could be grown, or would relax its strain, separate or take another structure, is untested. Each bulk layer keeps a centre of inversion, so a ferroelectric is calculated unpolarised. The superlattice's free planes can polarise. In five junctions with a titanate, barring their moves in the plane changed the r²SCAN line-up by up to 0.05 eV. Relaxed in the DFT code's r²SCAN, eleven alloys' lattice constants lay from 0.1% below to 0.8% above the interpolated ones, so an alloy's strains can be out by that much. Two B cations in equal amounts are in rock-salt order, whose gap may be far from a random alloy's. The layers share an AO plane at one interface and a BO₂ plane at the other, and the barriers are the mean of the two. Those planes leave no charge even where the cations' valences differ, so any electron gas is left out.", "definitions": "The barrier for electrons is the second layer's conduction edge less the first's, and that for holes is the first's valence edge less the second's. Of the four methods, the last is the result, and the only one that the check against measurements speaks of. The substrate only sets the lattice in the plane. Strain is positive under tension, against a lattice that in an alloy is interpolated linearly between calculated ones.", "barriers_from_the_first_layer_into_the_second_eV": {"r²SCAN": {"electrons": 0.068, "holes": 0.752}, "HSE06": {"electrons": 0.066, "holes": 1.029}, "dielectric-dependent hybrid": {"electrons": 0.194, "holes": 1.211}, "that hybrid with spin–orbit coupling": {"electrons": 0.362, "holes": 1.218}}, "calculated_alignment": "straddling (type I)", "layers": [{"material": "Sr₀.₅Pb₀.₅ZrO₃", "is_an_ordered_model_of_an_alloy": true, "strains_along_the_cell_vectors_in_the_plane_percent": [0.26, 0.26], "principal_strains_in_the_plane_percent": [0.26, 0.26], "strain_along_the_growth_percent": -0.25, "mean_bonds_A": {"Zr–O": 2.106}, "mean_B_O_B_angles_degrees": {"in the plane": 157.0, "across the plane": 156.3}, "electronic_permittivity_r2scan": 5.02, "share_of_exact_exchange": 0.199, "orbitals_of_the_edges_r2scan": {"valence": {"O 2p": 0.771, "Pb 6s": 0.221}, "conduction": {"O 2s": 0.007, "O 2p": 0.017, "Zr 4d": 0.911, "Pb 6p": 0.061}}, "gap_eV": {"r²SCAN": 3.454, "HSE06": 4.198, "dielectric-dependent hybrid": 4.517, "that hybrid with spin–orbit coupling": 4.335}, "structure_before_relaxing_A": {"symbols": ["O", "O", "O", "O", "O", "O", "O", "O", "O", "O", "O", "O", "Zr", "Zr", "Zr", "Zr", "Sr", "Pb", "Sr", "Pb"], "cell": [[5.844, 0.0, 0.0], [0.0, 5.844, 0.0], [0.0, 0.0, 8.230299]], "positions": [[1.3149, 1.6071, -0.205769], [4.2369, 1.3149, 0.205769], [1.6071, 4.5291, -0.205769], [4.5291, 4.2369, 0.205769], [0.292184, 0.0, 2.057575], [2.629816, 2.922, 2.057575], [1.3149, 1.6071, 4.320918], [4.2369, 1.3149, 3.909381], [1.6071, 4.5291, 4.320918], [4.5291, 4.2369, 3.909381], [-0.292184, 0.0, 6.172724], [3.214184, 2.922, 6.172724], [0.0, 0.0, 0.0], [2.922, 2.922, 0.0], [0.0, 0.0, 4.115149], [2.922, 2.922, 4.115149], [2.922, 0.0, 2.057575], [0.0, 2.922, 2.057575], [2.922, 0.0, 6.172724], [0.0, 2.922, 6.172724]]}, "structure_after_relaxing_A": {"symbols": ["O", "O", "O", "O", "O", "O", "O", "O", "O", "O", "O", "O", "Zr", "Zr", "Zr", "Zr", "Sr", "Pb", "Sr", "Pb"], "cell": [[5.844, 0.0, 0.0], [0.0, 5.844, 0.0], [0.0, 0.0, 8.222745]], "positions": [[1.295746, 1.628183, 7.865913], [4.171614, 1.252328, 0.285359], [1.672386, 4.591672, 7.937386], [4.548254, 4.215817, 0.356831], [0.43007, 0.073044, 2.055686], [2.500458, 2.992466, 2.055686], [1.295746, 1.628183, 4.468203], [4.171614, 1.252328, 3.826013], [1.672386, 4.591672, 4.396731], [4.548254, 4.215817, 3.754541], [5.41393, -0.073044, 6.167058], [3.343542, 2.851534, 6.167058], [-0.0, 0.0, 0.0], [2.922, 2.922, 0.0], [-0.0, 0.0, 4.111372], [2.922, 2.922, 4.111372], [2.950515, -0.150808, 2.055686], [-0.060914, 2.840988, 2.055686], [2.893485, 0.150808, 6.167058], [0.060914, 3.003012, 6.167058]]}}, {"material": "SrZrO₃", "is_an_ordered_model_of_an_alloy": false, "strains_along_the_cell_vectors_in_the_plane_percent": [0.55, 0.55], "principal_strains_in_the_plane_percent": [0.55, 0.55], "strain_along_the_growth_percent": -0.46, "mean_bonds_A": {"Zr–O": 2.105}, "mean_B_O_B_angles_degrees": {"in the plane": 156.9, "across the plane": 154.9}, "electronic_permittivity_r2scan": 4.25, "share_of_exact_exchange": 0.236, "orbitals_of_the_edges_r2scan": {"valence": {"O 2p": 0.988}, "conduction": {"O 2p": 0.022, "Zr 4d": 0.977}}, "gap_eV": {"r²SCAN": 4.274, "HSE06": 5.293, "dielectric-dependent hybrid": 5.923, "that hybrid with spin–orbit coupling": 5.915}, "structure_before_relaxing_A": {"symbols": ["O", "O", "O", "O", "O", "O", "O", "O", "O", "O", "O", "O", "Zr", "Zr", "Zr", "Zr", "Sr", "Sr", "Sr", "Sr"], "cell": [[5.844, 0.0, 0.0], [0.0, 5.844, 0.0], [0.0, 0.0, 8.192964]], "positions": [[1.3149, 1.6071, -0.204809], [4.2369, 1.3149, 0.204809], [1.6071, 4.5291, -0.204809], [4.5291, 4.2369, 0.204809], [0.292221, 0.0, 2.048241], [2.629779, 2.922, 2.048241], [1.3149, 1.6071, 4.301291], [4.2369, 1.3149, 3.891673], [1.6071, 4.5291, 4.301291], [4.5291, 4.2369, 3.891673], [-0.292221, 0.0, 6.144723], [3.214221, 2.922, 6.144723], [0.0, 0.0, 0.0], [2.922, 2.922, 0.0], [0.0, 0.0, 4.096482], [2.922, 2.922, 4.096482], [2.922, 0.0, 2.048241], [0.0, 2.922, 2.048241], [2.922, 0.0, 6.144723], [0.0, 2.922, 6.144723]]}, "structure_after_relaxing_A": {"symbols": ["O", "O", "O", "O", "O", "O", "O", "O", "O", "O", "O", "O", "Zr", "Zr", "Zr", "Zr", "Sr", "Sr", "Sr", "Sr"], "cell": [[5.844, 0.0, 0.0], [0.0, 5.844, 0.0], [0.0, 0.0, 8.182284]], "positions": [[1.271063, 1.652338, 7.856906], [4.193063, 1.269662, 0.325378], [1.650937, 4.574338, 7.856906], [4.572937, 4.191662, 0.325378], [0.443461, 0.106164, 2.045571], [2.478539, 3.028164, 2.045571], [1.271063, 1.652338, 4.416521], [4.193063, 1.269662, 3.765764], [1.650937, 4.574338, 4.416521], [4.572937, 4.191662, 3.765764], [5.400539, -0.106164, 6.136713], [3.365461, 2.815836, 6.136713], [-0.0, 0.0, 0.0], [2.922, 2.922, 0.0], [0.0, 0.0, 4.091142], [2.922, 2.922, 4.091142], [2.958828, -0.16675, 2.045571], [-0.036828, 2.75525, 2.045571], [2.885172, 0.16675, 6.136713], [0.036828, 3.08875, 6.136713]]}}], "superlattice": {"thicknesses_A": {"Sr₀.₅Pb₀.₅ZrO₃": 22.6, "SrZrO₃": 26.6}, "atoms_held": [1, 3, 6, 8, 11, 14, 17, 20, 23, 26, 29, 31, 34, 36, 39, 42, 45, 48, 51, 53, 56, 59, 63, 66, 70, 73, 76, 79, 82, 85, 89, 92, 95, 98, 102, 105, 108, 111, 115, 118], "structure_before_relaxing_A": {"symbols": ["O", "O", "O", "O", "O", "O", "O", "O", "O", "O", "O", "O", "O", "O", "O", "O", "O", "O", "O", "O", "O", "O", "O", "O", "O", "O", "O", "O", "O", "O", "O", "O", "O", "Zr", "Zr", "Zr", "Zr", "Zr", "Zr", "Zr", "Zr", "Zr", "Zr", "Zr", "Sr", "Sr", "Sr", "Pb", "Pb", "Pb", "Sr", "Sr", "Pb", "Pb", "Pb", "O", "O", "O", "O", "O", "O", "O", "O", "O", "O", "O", "O", "O", "O", "O", "O", "O", "O", "O", "O", "O", "O", "O", "O", "O", "O", "O", "O", "O", "O", "O", "O", "O", "O", "O", "O", "O", "O", "O", "Zr", "Zr", "Zr", "Zr", "Zr", "Zr", "Zr", "Zr", "Zr", "Zr", "Zr", "Zr", "Zr", "Sr", "Sr", "Sr", "Sr", "Sr", "Sr", "Sr", "Sr", "Sr", "Sr", "Sr", "Sr", "Sr"], "cell": [[5.844, 0.0, 0.0], [0.0, 5.844, 0.0], [0.0, 0.0, 49.204972]], "positions": [[1.295746, 1.628183, 48.84814], [1.295746, 1.628183, 7.865913], [1.295746, 1.628183, 16.088658], [4.171614, 1.252328, 8.508104], [4.171614, 1.252328, 16.730849], [1.672386, 4.591672, 48.919613], [1.672386, 4.591672, 7.937386], [1.672386, 4.591672, 16.160131], [4.548254, 4.215817, 8.579576], [4.548254, 4.215817, 16.802321], [0.43007, 0.073044, 2.055686], [0.43007, 0.073044, 10.278431], [0.43007, 0.073044, 18.501176], [2.500458, 2.992466, 2.055686], [2.500458, 2.992466, 10.278431], [2.500458, 2.992466, 18.501176], [1.295746, 1.628183, 4.468203], [1.295746, 1.628183, 12.690948], [1.295746, 1.628183, 20.913693], [4.171614, 1.252328, 3.826013], [4.171614, 1.252328, 12.048758], [4.171614, 1.252328, 20.271503], [1.672386, 4.591672, 4.396731], [1.672386, 4.591672, 12.619476], [1.672386, 4.591672, 20.842221], [4.548254, 4.215817, 3.754541], [4.548254, 4.215817, 11.977286], [4.548254, 4.215817, 20.200031], [5.41393, 5.770956, 6.167058], [5.41393, 5.770956, 14.389803], [3.343542, 2.851534, 6.167058], [3.343542, 2.851534, 14.389803], [3.343542, 2.851534, 22.612548], [0.0, 0.0, 0.0], [0.0, 0.0, 8.222745], [0.0, 0.0, 16.44549], [2.922, 2.922, 8.222745], [2.922, 2.922, 16.44549], [0.0, 0.0, 4.111372], [0.0, 0.0, 12.334117], [0.0, 0.0, 20.556862], [2.922, 2.922, 4.111372], [2.922, 2.922, 12.334117], [2.922, 2.922, 20.556862], [2.950515, 5.693192, 2.055686], [2.950515, 5.693192, 10.278431], [2.950515, 5.693192, 18.501176], [5.783086, 2.840988, 2.055686], [5.783086, 2.840988, 10.278431], [5.783086, 2.840988, 18.501176], [2.893485, 0.150808, 6.167058], [2.893485, 0.150808, 14.389803], [0.060914, 3.003012, 6.167058], [0.060914, 3.003012, 14.389803], [0.060914, 3.003012, 22.612548], [1.271063, 1.652338, 24.332742], [1.271063, 1.652338, 32.515026], [1.271063, 1.652338, 40.69731], [4.193063, 1.269662, 24.983498], [4.193063, 1.269662, 33.165782], [4.193063, 1.269662, 41.348066], [4.193063, 1.269662, 0.325378], [1.650937, 4.574338, 24.332742], [1.650937, 4.574338, 32.515026], [1.650937, 4.574338, 40.69731], [4.572937, 4.191662, 24.983498], [4.572937, 4.191662, 33.165782], [4.572937, 4.191662, 41.348066], [4.572937, 4.191662, 0.325378], [0.443461, 0.106164, 26.703691], [0.443461, 0.106164, 34.885975], [0.443461, 0.106164, 43.068259], [2.478539, 3.028164, 26.703691], [2.478539, 3.028164, 34.885975], [2.478539, 3.028164, 43.068259], [1.271063, 1.652338, 29.074641], [1.271063, 1.652338, 37.256925], [1.271063, 1.652338, 45.439209], [4.193063, 1.269662, 28.423884], [4.193063, 1.269662, 36.606168], [4.193063, 1.269662, 44.788452], [1.650937, 4.574338, 29.074641], [1.650937, 4.574338, 37.256925], [1.650937, 4.574338, 45.439209], [4.572937, 4.191662, 28.423884], [4.572937, 4.191662, 36.606168], [4.572937, 4.191662, 44.788452], [5.400539, 5.737836, 22.612549], [5.400539, 5.737836, 30.794833], [5.400539, 5.737836, 38.977117], [5.400539, 5.737836, 47.159401], [3.365461, 2.815836, 30.794833], [3.365461, 2.815836, 38.977117], [3.365461, 2.815836, 47.159401], [0.0, 0.0, 24.65812], [0.0, 0.0, 32.840404], [0.0, 0.0, 41.022688], [2.922, 2.922, 24.65812], [2.922, 2.922, 32.840404], [2.922, 2.922, 41.022688], [2.922, 2.922, -0.0], [0.0, 0.0, 28.749262], [0.0, 0.0, 36.931546], [0.0, 0.0, 45.11383], [2.922, 2.922, 28.749262], [2.922, 2.922, 36.931546], [2.922, 2.922, 45.11383], [2.958828, 5.67725, 26.703691], [2.958828, 5.67725, 34.885975], [2.958828, 5.67725, 43.068259], [5.807172, 2.75525, 26.703691], [5.807172, 2.75525, 34.885975], [5.807172, 2.75525, 43.068259], [2.885172, 0.16675, 22.612549], [2.885172, 0.16675, 30.794833], [2.885172, 0.16675, 38.977117], [2.885172, 0.16675, 47.159401], [0.036828, 3.08875, 30.794833], [0.036828, 3.08875, 38.977117], [0.036828, 3.08875, 47.159401]]}, "structure_after_relaxing_A": {"symbols": ["O", "O", "O", "O", "O", "O", "O", "O", "O", "O", "O", "O", "O", "O", "O", "O", "O", "O", "O", "O", "O", "O", "O", "O", "O", "O", "O", "O", "O", "O", "O", "O", "O", "Zr", "Zr", "Zr", "Zr", "Zr", "Zr", "Zr", "Zr", "Zr", "Zr", "Zr", "Sr", "Sr", "Sr", "Pb", "Pb", "Pb", "Sr", "Sr", "Pb", "Pb", "Pb", "O", "O", "O", "O", "O", "O", "O", "O", "O", "O", "O", "O", "O", "O", "O", "O", "O", "O", "O", "O", "O", "O", "O", "O", "O", "O", "O", "O", "O", "O", "O", "O", "O", "O", "O", "O", "O", "O", "O", "Zr", "Zr", "Zr", "Zr", "Zr", "Zr", "Zr", "Zr", "Zr", "Zr", "Zr", "Zr", "Zr", "Sr", "Sr", "Sr", "Sr", "Sr", "Sr", "Sr", "Sr", "Sr", "Sr", "Sr", "Sr", "Sr"], "cell": [[5.844, 0.0, 0.0], [0.0, 5.844, 0.0], [0.0, 0.0, 49.204972]], "positions": [[1.288158, 1.616593, 48.843543], [1.295746, 1.628183, 7.865913], [1.291571, 1.638152, 16.089534], [4.171614, 1.252328, 8.508104], [4.192898, 1.278086, 16.740138], [1.62724, 4.543354, 48.867329], [1.672386, 4.591672, 7.937386], [1.673014, 4.603122, 16.16389], [4.548254, 4.215817, 8.579576], [4.526215, 4.24572, 16.7951], [0.406482, -0.156432, 2.05332], [0.43007, 0.073044, 10.278431], [0.434891, 0.157522, 18.498082], [2.546813, 3.035725, 2.052329], [2.500458, 2.992466, 10.278431], [2.491552, 2.975376, 18.495391], [1.323702, 1.584136, 4.445628], [1.295746, 1.628183, 12.690948], [1.313437, 1.627142, 20.878486], [4.150774, 1.225264, 3.85183], [4.171614, 1.252328, 12.048758], [4.227103, 1.314566, 20.227941], [1.628896, 4.543526, 4.431216], [1.672386, 4.591672, 12.619476], [1.691797, 4.620538, 20.812473], [4.533173, 4.218053, 3.780274], [4.548254, 4.215817, 11.977286], [4.506354, 4.276755, 20.225327], [5.411067, 5.709279, 6.167196], [5.41393, 5.770956, 14.389803], [3.349728, 2.861161, 6.169981], [3.343542, 2.851534, 14.389803], [3.295672, 2.805103, 22.610121], [-0.007705, 0.058501, -0.011095], [0.0, 0.0, 8.222745], [-0.001754, -0.018027, 16.435668], [2.922, 2.922, 8.222745], [2.925174, 2.930981, 16.448271], [-0.011078, 0.046945, 4.121188], [0.0, 0.0, 12.334117], [0.011698, -0.054316, 20.542742], [2.919869, 2.920644, 4.116597], [2.922, 2.922, 12.334117], [2.926848, 2.928492, 20.546522], [2.947001, 5.704064, 2.059675], [2.950515, 5.693192, 10.278431], [2.956435, 5.709547, 18.500684], [5.802854, 3.117718, 2.04565], [5.783086, 2.840988, 10.278431], [5.79654, 2.705823, 18.500497], [2.888511, 0.148094, 6.164564], [2.893485, 0.150808, 14.389803], [0.057055, 3.088496, 6.160807], [0.060914, 3.003012, 14.389803], [0.042239, 2.71688, 22.613012], [1.2812, 1.66146, 24.382545], [1.271063, 1.652338, 32.515026], [1.271607, 1.652063, 40.695183], [4.219004, 1.302787, 25.000159], [4.193063, 1.269662, 33.165782], [4.193608, 1.27002, 41.347025], [4.133584, 1.208756, 0.26144], [1.712514, 4.63759, 24.399383], [1.650937, 4.574338, 32.515026], [1.650286, 4.574022, 40.697551], [4.556147, 4.229794, 25.021748], [4.572937, 4.191662, 33.165782], [4.572624, 4.192692, 41.347733], [4.564379, 4.183108, 0.280522], [0.438858, 0.121668, 26.705491], [0.443461, 0.106164, 34.885975], [0.443587, 0.109142, 43.067018], [2.477995, 3.018337, 26.71153], [2.478539, 3.028164, 34.885975], [2.4792, 3.026435, 43.065877], [1.271527, 1.651138, 29.077458], [1.271063, 1.652338, 37.256925], [1.266499, 1.656993, 45.438821], [4.19461, 1.268939, 28.434652], [4.193063, 1.269662, 36.606168], [4.190425, 1.267632, 44.789027], [1.65369, 4.576558, 29.075902], [1.650937, 4.574338, 37.256925], [1.650288, 4.575868, 45.428871], [4.578145, 4.187514, 28.425757], [4.572937, 4.191662, 36.606168], [4.573229, 4.192967, 44.786583], [5.439695, 6.010934, 22.608749], [5.399999, 5.736502, 30.796348], [5.400539, 5.737836, 38.977117], [5.406636, 5.722954, 47.159671], [3.365646, 2.817027, 30.797466], [3.365461, 2.815836, 38.977117], [3.365938, 2.827714, 47.153593], [0.009881, -0.058665, 24.673098], [0.0, 0.0, 32.840404], [-0.000151, 0.001007, 41.021065], [2.935817, 2.925107, 24.67344], [2.922, 2.922, 32.840404], [2.922351, 2.921844, 41.021587], [2.909309, 2.919652, -0.012859], [-0.001127, -0.003649, 28.754684], [0.0, 0.0, 36.931546], [0.001851, 0.004356, 45.109428], [2.922856, 2.923867, 28.752479], [2.922, 2.922, 36.931546], [2.921699, 2.920693, 45.111203], [2.955342, 5.690635, 26.703679], [2.958828, 5.67725, 34.885975], [2.959231, 5.675512, 43.067665], [5.807952, 2.727913, 26.709789], [5.807172, 2.75525, 34.885975], [5.808302, 2.758444, 43.067331], [2.898607, 0.141446, 22.60192], [2.885054, 0.168747, 30.795267], [2.885172, 0.16675, 38.977117], [2.889617, 0.15399, 47.160869], [0.035952, 3.086443, 30.795517], [0.036828, 3.08875, 38.977117], [0.036483, 3.116284, 47.154345]]}}, "run_times": ["r²SCAN relaxation of a strained layer in the DFT code, 4 runs (20 atoms): 43 to 102 s each on 16 vCPUs (AMD EPYC, Intel Xeon).", "r²SCAN bands and permittivity of a strained layer in the DFT code, 2 runs (20 atoms): 150 to 210 s each on 16 vCPUs (Intel Xeon).", "r²SCAN, HSE06, dielectric-dependent hybrid and spin–orbit levels of a strained layer in the DFT code, 2 runs (20 atoms): 179 to 257 s each on 16 vCPUs (Intel Xeon).", "r²SCAN relaxation of the superlattice (120 atoms): 377 s on 16 vCPUs (Intel Xeon)."]}